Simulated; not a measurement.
{"formula": "C4H6O3", "space_group": "P2_1/c", "property": "orbital make-up of the electronic states", "method": {"name": "r²SCAN+rVV10, with Löwdin's projections of the states", "program": "our DFT code", "known_error": "In our tests on 61 crystals, our DFT code and VASP agreed within 0.05 eV on a centre and 1 point on a share nine times in ten, but another choice of orbitals often changes a share by 10 to 60% of itself, and typically moves a centre by 0.1 eV, or by 0.3 for an early metal's d and 0.7 for a metal's p."}, "notes": ["Our DFT code projects the states on free atoms' orbitals, made orthogonal by Löwdin's method, and our own script averages over energy, so counts and shares are approximate.", "A shell's centre is the mean energy of the middle 80% of its filled states, over all its element's atoms, and its marks are the means around their 10% and 90% points. Its count includes its share of the bonds, so a formally empty shell has one too.", "What a shell has below the lowest energy that is counted, as in the 2s bands of N, O and F, is left out, so its count can be short.", "Energies are from the valence-band top, and states are counted down to −12 eV. A shell may have gaps between its marks, so its centre is a mean and needn't be a level. Weight in a distant band can pull a mark far out, and the centre too.", "The shares of the highest filled and the lowest empty state are means over any states that are degenerate with them. Those within 0.3 eV can differ, since a flatter band nearby can outweigh that state.", "The rest of the states lies in shells that aren't named, such as most elements' outer s, or in no orbital, as between the atoms.", "The remaining notes are on the crystal's structure and ground state.", "In a crystal of molecules, the gap in r²SCAN+rVV10 was typically 35 to 45% narrower than by G₀W₀ in our tests."], "caution": "The crystal's structure or ground state is in some doubt; see the notes after the results.", "values": {"filled_shells": {"C 2p": {"electrons_per_atom": 2.6, "centre_eV": -4.34, "lower_mark_eV": -9.4, "upper_mark_eV": -0.6}, "H 1s": {"electrons_per_atom": 0.6, "centre_eV": -5.8, "lower_mark_eV": -9.7, "upper_mark_eV": -2.2}, "O 2p": {"electrons_per_atom": 4.7, "centre_eV": -3.71, "lower_mark_eV": -8.3, "upper_mark_eV": -0.6}}, "shares_within_0.3_eV_of_the_valence_band_top_percent": {"O 2p": 63, "C 2p": 33, "H 1s": 2, "the rest": 3}, "shares_within_0.3_eV_of_the_conduction_band_bottom_percent": {"C 2p": 61, "O 2p": 29, "H 1s": 1, "the rest": 9}, "shares_of_the_highest_filled_state_percent": {"O 2p": 59, "C 2p": 36, "H 1s": 1, "the rest": 3}, "shares_of_the_lowest_empty_state_percent": {"C 2p": 61, "O 2p": 29, "H 1s": 2, "the rest": 9}}, "structure": {"cell": {"a": 8.916, "b": 4.585, "c": 11.504, "beta": 113.88}, "sites": [["C", "4e", 0.1727, 0.0906, 0.1573], ["C", "4e", 0.2615, 0.1599, 0.3951], ["C", "4e", 0.2947, 0.0591, 0.8454], ["C", "4e", 0.3069, 0.1601, 0.2814], ["H", "4e", 0.1143, 0.6326, 0.5053], ["H", "4e", 0.1355, 0.1064, 0.3764], ["H", "4e", 0.191, 0.5798, 0.294], ["H", "4e", 0.3545, 0.0714, 0.4815], ["H", "4e", 0.4107, 0.5487, 0.3976], ["H", "4e", 0.5172, 0.2121, 0.2753], ["O", "4e", 0.0347, 0.1981, 0.1247], ["O", "4e", 0.2124, 0.5969, 0.5884], ["O", "4e", 0.4623, 0.0555, 0.3012]], "relaxed_in": "r²SCAN+rVV10", "starting_structure": "a measured one from the Crystallography Open Database"}, "ground_state": {"method": "r²SCAN+rVV10", "program": "our DFT code", "energy_above_hull_meV_per_atom": 227, "magnetic_order": "none"}, "notes_on_the_results": {"notes": ["The remaining notes are on the crystal's structure and ground state.", "Its volume ends 7% smaller than in the measured structure from which it began. The calculation leaves out thermal and zero-point expansion.", "Another structure of this formula, a measured one (COD 1513282) in space group P2_1/c too, made of separate C₄H₆O₃ molecules whose atoms are bonded differently, lies 18 meV per atom below the crystal."]}, "run_times": {"this_property": ["Our DFT code, r²SCAN+rVV10 single point with density of states (52 atoms, 54 k-points, 504-point k-mesh for the density of states): 58 s on 16 vCPUs (AMD EPYC)."]}}